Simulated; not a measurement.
{"formula": "Tb2Cu(SO4)2(OH)4", "space_group": "P2_1/c", "property": "refractive index and optical absorption", "method": {"name": "r²SCAN by independent particles, moved to HSE06's gap, without excitons, local fields, phonons or spin–orbit coupling", "program": "our DFT code", "known_error": "We have no test on magnets or with 4f electrons held in the core, and in our tests on 54 other crystals with direct gaps over 1.2 eV, it missed the refractive index measured below the gap by 3% on average."}, "notes": ["The onsets share the error of HSE06's gap. In our tests on nine magnetic oxides of copper, HSE06's gap was always wider than the measured one, by 1.4 eV on average.", "Coordinates of k are in the reciprocal axes of the conventional cell.", "The remaining notes are on the crystal's structure and ground state.", "Tb is calculated as trivalent, with its 4f electrons held in the core, so their moment and levels are left out. Its PAW file is pslibrary's, regenerated with an added f projector that was set by agreement with VASP.", "Tb's filled 4f level can really lie above the anions' bands, and narrow the gap greatly.", "r²SCAN can choose the wrong magnetic order, or give one to a crystal that really has none."], "caution": "Some of these results are doubtful; see the notes after them.", "structure": {"cell": {"a": 6.272, "b": 6.669, "c": 10.711, "beta": 98}, "sites": [["Tb", "4e", 0.0765, 0.0079, 0.3189], ["Cu", "2a", 0, 0, 0], ["H", "4e", 0.2501, 0.7134, 0.6231], ["H", "4e", 0.2736, 0.621, 0.3867], ["S", "4e", 0.3615, 0.1693, 0.6291], ["O", "4e", 0.1051, 0.6819, 0.6373], ["O", "4e", 0.1217, 0.6574, 0.373], ["O", "4e", 0.1961, 0.0574, 0.5402], ["O", "4e", 0.2501, 0.1934, 0.744], ["O", "4e", 0.4126, 0.1399, 0.0761], ["O", "4e", 0.4495, 0.5407, 0.8389]], "relaxed_in": "r²SCAN", "starting_structure": "a measured one from the Crystallography Open Database"}, "values": {"refractive_index_at_long_wavelengths": 1.67, "electronic_permittivity": 2.8, "refractive_index_at_589_nm": 1.69, "refractive_index_at_589_nm_by_polarisation": {"at 34° from a": 1.67, "along b": 1.69, "at 26° from c": 1.7}, "birefringence_at_long_wavelengths": 0.019, "birefringence_at_589_nm": 0.022, "abbe_number": 63, "onset_of_direct_absorption_at_1_per_μm_eV": 4.54, "onset_above_band_gap_eV": 0.1, "onset_of_direct_absorption_at_10_per_μm_eV": 4.54, "direct_absorption_at_589_nm_per_μm": 0, "efficiency_of_an_ideal_solar_cell_0.5_μm_thick_by_direct_absorption_percent": 0.0}, "ground_state": {"method": "r²SCAN", "program": "our DFT code", "energy_above_hull_meV_per_atom": 0, "magnetic_order_without_4f_moments": "antiferromagnetic"}, "notes_on_the_results": {"notes": ["Every transition is moved up by 2.44 eV, which makes the least direct gap 4.54 eV, as in HSE06. The band gap in HSE06 is 4.44 eV, and without phonons nothing is absorbed between the two.", "The transition across r²SCAN's least direct gap, at the zone-boundary point k = (0, 0.5, 0), is weak: its Kane energy 2|p|²/m is 0.11 eV, as a mean over polarisations. No transition at that point up to 3.0 eV higher has a mean Kane energy of 1 eV. But absorption is strong just above that gap, so the transition across the least direct gap doesn't describe the edge.", "The polarisations' onsets lie close together: their spread, from where one reaches 1 per μm to where all do, is 0.01 eV.", "Up to 12 eV, the mean ε₂, smoothed, has peaks of 0.48 at 6.7 eV and 0.55 at 7.6 eV.", "The shift exceeds the gap that it corrects, so the strength of the absorption near the edge is uncertain. Where that absorption is strong, the index is uncertain too, even at long wavelengths. In a magnet one shift for all transitions is crude, and those within an ion's own shell, which colour many such crystals, are missing. The 4f electrons of Tb are held in the core, so every transition from or to them is missing, and the real crystal can absorb light below these onsets.", "The remaining notes are on the crystal's structure and ground state.", "Without a U, the gap in r²SCAN of a compound with moments on an open d shell can be several times too narrow."]}, "run_times": {"this_property": ["Our DFT code, HSE06 single point with band energies (42 atoms, 18 k-points, bands at 7 k-points, spin-polarised): 18 min on 16 vCPUs (AMD EPYC).", "Our DFT code, r²SCAN single point with independent-particle optics, 2 runs (42 atoms, 90 k-points, spin-polarised): 2.0 min (1 k-point for the optics, 76 empty bands) and 43 min (125 empty bands) on 16 vCPUs (AMD EPYC).", "Together these used 17 vCPU-hours."]}}